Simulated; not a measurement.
{"formula": "K2MoBr4Cl2", "space_group": "C2/m", "property": "refractive index and optical absorption", "method": {"name": "r²SCAN+U+rVV10 by independent particles, moved to HSE06's gap, without excitons, local fields, phonons or spin–orbit coupling", "program": "dft", "known_error": "We have no test on magnets, and in our tests on 54 other crystals with direct gaps over 1.2 eV, it missed the refractive index measured below the gap by 3% on average."}, "notes": ["In a magnet one shift for all transitions is crude, and those within an ion's own shell, which colour many such crystals, are missing.", "The onsets share the error of HSE06's gap. In our one test on a magnet of a 4d or 5d metal HSE06's gap was about 2 eV wider than the measured one, and in 44 magnetic insulators of 3d metals it missed by 0.7 eV on average.", "The remaining notes are on the crystal's structure and ground state.", "r²SCAN+U+rVV10 can choose the wrong magnetic order, or give one to a crystal that really has none."], "caution": "The crystal's structure or ground state is in some doubt; see the notes after the results.", "structure": {"cell": {"a": 12.006, "b": 7.332, "c": 7.512, "beta": 127.92}, "sites": [["K", "4i", 0.2484, 0, 0.7237], ["Mo", "2a", 0, 0, 0], ["Br", "8j", 0.032, 0.2456, 0.7915], ["Cl", "4i", 0.2466, 0, 0.2967]], "relaxed_in": "r²SCAN+U+rVV10 (U = 2.7 eV on Mo)", "starting_structure": "a calculated one from the Alexandria database"}, "values": {"refractive_index_at_long_wavelengths": 2.03, "electronic_permittivity": 4.14, "refractive_index_at_589_nm": 2.38, "refractive_index_at_589_nm_by_polarisation": {"at 38° from c": 2.21, "at 21° from b": 2.29, "at 5° from a": 2.63}, "birefringence_at_long_wavelengths": 0.047, "birefringence_at_589_nm": 0.42, "abbe_number": null, "onset_of_direct_absorption_at_1_per_μm_eV": 1.71, "onset_above_band_gap_eV": 0.39, "onset_of_direct_absorption_at_10_per_μm_eV": 2.19, "direct_absorption_at_589_nm_per_μm": 4.7, "efficiency_of_an_ideal_solar_cell_0.5_μm_thick_by_direct_absorption_percent": 19.4}, "ground_state": {"method": "r²SCAN+U+rVV10", "program": "dft", "energy_above_hull_meV_per_atom": 15, "magnetic_order": "antiferromagnetic"}, "notes_on_the_results": {"notes": ["Every transition is moved up by 0.45 eV, which makes the least direct gap 1.59 eV, as in HSE06. The band gap in HSE06 is 1.32 eV, and without phonons nothing is absorbed between the two.", "The transition across r²SCAN+U+rVV10's least direct gap is forbidden or nearly so: its Kane energy 2|p|²/m is under 0.01 eV. The first transition at that point whose mean Kane energy is 1 eV or more lies 2.91 eV higher.", "Some polarisation reaches 1 per μm at 1.70 eV, and at 2.07 eV all of them do, a spread of 0.38 eV. The first polarisation lies at 42° from b and the last at 27° from c, 58° apart. In between, the strongest absorption falls back to 0.92 per μm, at 1.92 eV.", "Up to 9 eV, the mean ε₂, smoothed by 0.1 eV, has 5 peaks, of which the lowest in energy and the most prominent are 0.76 at 1.8 eV, 1.7 at 2.3 eV, 3.6 at 5.3 eV and 2.5 at 6.5 eV.", "Light of 589 nm lies above the direct gap, so the index there is the real part of a complex one, which we haven't tested and which can change fast with the wavelength. The mean index doesn't rise from 656 nm to 486, where it is 2.06 and 1.95, so it has no Abbe number.", "Sunlight (AM1.5G) offers 35.4 mA/cm² above the band gap of 1.32 eV, of which a film 500 nm thick on a mirror, with no reflection at its front, absorbs 20.8 by direct transitions. With only the radiative loss of a perfect absorber with that gap, a film's efficiency would be 19.4%.", "The remaining notes are on the crystal's structure and ground state.", "The gap in r²SCAN+U+rVV10 may be too narrow, but a U on Mo or W can also open a gap in a crystal that is really a metal."]}, "run_times": {"this_property": ["HSE06 single point with band energies, 2 runs (18 atoms, 18 k-points, bands at 7 k-points, spin-polarised): 60 s to 2.0 min each on 32 vCPUs (Intel Xeon).", "PBEsol+U single point, 2 runs (18 atoms, 4 k-points, spin-polarised): 12 to 22 s each on 4 vCPUs (Intel Xeon).", "PBEsol+U search for the lowest filling of the orbitals (18 atoms, 4 k-points, spin-polarised, light settings): 2.8 min on 4 vCPUs (Intel Xeon).", "r²SCAN+U+rVV10 single point with independent-particle optics (18 atoms, 72 k-points, 36-point k-mesh for the optics, 176 bands, k·p interpolation between the k-points, spin-polarised): 45 s on 16 vCPUs (AMD EPYC).", "r²SCAN+U+rVV10 single point with independent-particle optics (18 atoms, 72 k-points, 1 k-point for the optics, 39 empty bands, spin-polarised): 83 s on 16 vCPUs (Intel Xeon).", "Together these used 2.4 vCPU-hours."]}}